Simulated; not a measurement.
{"formula": "SrGa2Si2O8", "space_group": "P2_1/c", "property": "point defect", "of": {"defect": "Li on Sr's site"}, "method": {"name": "DD-RSH-CAM supercell at one k-point, with the atoms held where r²SCAN left them after a search in PBEsol, and corrected for its size", "program": "VASP 6.6.1, with our DFT code for the band gap and the permittivities, and pydefect 0.10.1 for the correction", "known_error": "Four deep acceptors' levels were 0.4 to 1.2 eV deeper than measured."}, "notes": ["Charges from +1 to −1 were calculated, in a supercell of 104 atoms whose images lie 12.2 Å apart. There, at one mean-value k-point, away from Γ, VASP relaxed nine defect structures with PBEsol, and then, with r²SCAN, the best at each charge that the defect held. A relaxation stops, often at its first step in the second functional, once it is predicted to gain under 4 meV more in the first or 8 meV in the second, and that gain is counted. One that runs out of steps may have up to 50 meV left. The size correction (after Kumagai and Oba) uses a static permittivity of 6.5 to 7.1 by axis.", "VASP then ran DD-RSH-CAM on four of the defect's structures and on the perfect cell, with the atoms held. Those are the states that were stable in r²SCAN or might become so, and the hybrid hasn't tested any other charge. The valence-band top is the perfect cell's highest level, moved by r²SCAN's step from its k-point to the true top, and the gap of 8.6 eV is DD-RSH-CAM's by our DFT code. DD-RSH-CAM's share of exact exchange falls from 100% at short range to 37% at long range, which is the inverse of the crystal's electronic permittivity, and is half way between at 0.4 Å.", "This Li has no valence electron left to give once the defect's charge is −1, so at +1 the further holes are on the host's atoms. Only the nearest neighbours are listed, so longer bonds may be left out.", "The remaining notes are on the crystal's structure and ground state.", "The gap in r²SCAN is typically 20 to 30% too narrow, by our tests."], "caution": "Some of these results are doubtful; see the notes after them.", "structure": {"cell": {"a": 8.406, "b": 9.512, "c": 9.01, "beta": 90.72}, "sites": [["Sr", "4e", 0.2484, 0.0865, 0.1113], ["Ga", "4e", 0.0731, 0.6902, 0.0534], ["Ga", "4e", 0.4305, 0.0747, 0.7282], ["Si", "4e", 0.0595, 0.0817, 0.7435], ["Si", "4e", 0.4463, 0.7008, 0.062], ["O", "4e", 0.0115, 0.0689, 0.3098], ["O", "4e", 0.0593, 0.6285, 0.6232], ["O", "4e", 0.0635, 0.1932, 0.6074], ["O", "4e", 0.2365, 0.0741, 0.8197], ["O", "4e", 0.2747, 0.6441, 0.0067], ["O", "4e", 0.4261, 0.1965, 0.5727], ["O", "4e", 0.4382, 0.6363, 0.6193], ["O", "4e", 0.4842, 0.0985, 0.3058]], "relaxed_in": "r²SCAN", "starting_structure": "a calculated one from the Materials Project"}, "values": {"host_band_gap_eV": 8.6, "stable_charges": [1, 0, -1], "further_charges_may_be_stable": true, "transition_levels": [{"charges": "+1/0", "above_valence_band_eV": 1.36, "below_conduction_band_eV": 7.24}, {"charges": "0/-1", "above_valence_band_eV": 2.74, "below_conduction_band_eV": 5.86}]}, "ground_state": {"method": "r²SCAN", "program": "our DFT code", "energy_above_hull_meV_per_atom": 0, "magnetic_order": "none"}, "notes_on_the_results": {"notes": ["As the Fermi level rises through the gap, the defect's charge goes from +1 to 0, then −1. (+1/0) lies 1.36 eV above the valence-band top and 7.24 eV below the conduction-band bottom. (0/−1) lies 2.74 eV above the valence-band top and 5.86 eV below the conduction-band bottom.", "Counting from the valence-band top, the study from r²SCAN's energies, in HSE06's gap of 6.0 eV, has (0/−1) at 1.74 eV. That puts (0/−1) 4.23 eV below HSE06's conduction-band bottom. That study's energy at a charge of 0 isn't plain r²SCAN's, whose self-interaction tends to spread a carrier. The trapped hole's energy is taken from its orbital, as calculated in the same structure without that carrier.", "At a charge of −1, it has 3 O at 2.01 to 2.12 Å, where Sr had 7 O at 2.57 to 2.70 Å (of which 4 O are now 3.15 to 3.40 Å away), and lies 0.9 Å off the site. At a charge of 0, with one unpaired electron and 82% of the atoms' spin on one O, it has 3 O at 2.02 to 2.09 Å, where Sr had 7 O at 2.57 to 2.70 Å (of which 4 O are now 3.19 to 3.45 Å away), and lies 0.9 Å off the site. At a charge of +1, it has 5 O at 2.13 to 2.42 Å, where Sr had 7 O at 2.57 to 2.70 Å (of which 3 O are now 3.31 to 3.88 Å away), and lies 1.1 Å off the site, and 2 O atoms have moved 0.8 to 0.9 Å off their sites, and two O have formed a bond of 1.58 Å.", "At a charge of +1, DD-RSH-CAM leaves a force of 3.1 eV/Å, net of any in the perfect cell, on an atom, so that state might gain up to some tenths of an eV by relaxing. With self-interaction taken out, the study in r²SCAN traps a hole 1.74 eV from the valence-band top, at a charge of 0. Methods can differ by half an eV or more on such a carrier, even on one structure.", "No starting structure put a second hole into the first one's distortion, so a state with two may lie lower than any here, which would deepen its level or add one.", "In the study in r²SCAN, the last hole at a charge of +1 is bound hardly more deeply, if at all, than one that traps itself in the perfect crystal, which gains 0.92 eV with its self-interaction avoided. So it may belong or pass to the host, and that charge may not be stable. In our tests on nine oxides of Zn, Cd or main-group metals, DD-RSH-CAM's gap was always wider than the measured one, by 0.7 eV on average. So this gap may be too wide, and levels may lie nearer one edge or both than is given.", "The remaining notes are on the crystal's structure and ground state.", "Learned potentials relaxed some other structures of this formula and put them higher, and DFT didn't calculate them, so one may still be lower."]}, "run_times": {"this_property": ["Our DFT code, r²SCAN DFPT permittivity and Born charges with their ground state (52 atoms, 16 k-points, further k-points of its own for the field's response): 47 s on 16 vCPUs (AMD EPYC).", "Our DFT code, RPA@r²SCAN dielectric matrix at one q-point with its ground state (52 atoms, 1 k-point, 3,005 empty bands, 100 eV screening cutoff): 89 s on 16 vCPUs (AMD EPYC).", "Our DFT code, DD-RSH-CAM single point (52 atoms, 8 k-points): 84 s on 32 vCPUs (AMD EPYC).", "Our DFT code, r²SCAN single point (52 atoms, 16 k-points): 17 s on 16 vCPUs (Intel Xeon).", "Our DFT code, HSE06 single point (52 atoms, 8 k-points): 2.5 min on 32 vCPUs (Intel Xeon).", "Our DFT code, r²SCAN single point with band energies (52 atoms, 36 k-points, bands at 4 k-points): 33 s on 16 vCPUs (Intel Xeon).", "Our DFT code, r²SCAN DFPT Γ-point phonons, permittivity and Born charges with their ground state (52 atoms, 16 k-points, further k-points of its own for the field's response): 5.0 min on 16 vCPUs (Intel Xeon).", "pydefect, finite-size charge corrections, 19 runs: 2 to 3 s each on 4 vCPUs (AMD EPYC), summing to 50 s.", "Its runs, timed or not, include those on the perfect crystal, and the semilocal search for the defect's structures."]}}